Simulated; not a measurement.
{"formula": "Sr2Eu2SbAsO", "space_group": "I4mm", "property": "orbital make-up of the electronic states", "method": {"name": "r²SCAN+rVV10, with Löwdin's projections of the states", "program": "our DFT code", "known_error": "In our tests on 61 crystals, our DFT code and VASP agreed within 0.05 eV on a centre and 1 point on a share nine times in ten, but another choice of orbitals often changes a share by 10 to 60% of itself, and typically moves a centre by 0.1 eV, or by 0.3 for an early metal's d and 0.7 for a metal's p."}, "notes": ["Our DFT code projects the states on free atoms' orbitals, made orthogonal by Löwdin's method, and our own script averages over energy, so counts and shares are approximate.", "A shell's centre is the mean energy of the middle 80% of its filled states, over all its element's atoms, and its marks are the means around their 10% and 90% points. Its count includes its share of the bonds, so a formally empty shell has one too.", "What a shell has below the lowest energy that is counted, as in the 2s bands of N, O and F, is left out, so its count can be short.", "Energies are from the Fermi level, and states are counted down to −12 eV, or −17 for Sb 5s and As 4s. A shell may have gaps between its marks, so its centre is a mean and needn't be a level. Weight in a distant band can pull a mark far out, and the centre too.", "Densities of states are of both spins, and are converged to about 5%, except beside narrow peaks and in dips. Those at the Fermi level are averaged over about 0.1 eV, so beside a steep edge they take in its tail.", "The rest of the states lies in shells that aren't named, such as most elements' outer s, or in no orbital, as between the atoms. Most metals' empty p shells aren't projected on, so their neighbours' counts and shares take in part of that weight.", "The empty d shell of Sr is projected on for the shares, and not for the counts.", "The d shells of Sr and Eu are wide enough to take in part of the neighbours' states, so their weight in the filled states and at the Fermi level can be too high.", "These states are calculated without spin–orbit coupling, which would split Eu 4f and Sb 5p.", "The remaining notes are on the crystal's structure and ground state.", "r²SCAN can make the volume of a compound of divalent Eu 5% too small."], "caution": "The crystal's structure or ground state is in some doubt; see the notes after the results.", "structure": {"cell": {"a": 4.802, "c": 16.86}, "sites": [["Sr", "2a", 0, 0, 0], ["Sr", "2a", 0, 0, 0.3472], ["Eu", "4b", 0, 0.5, 0.1618], ["Sb", "2a", 0, 0, 0.8022], ["As", "2a", 0, 0, 0.535], ["O", "2a", 0, 0, 0.1507]], "relaxed_in": "r²SCAN+rVV10", "starting_structure": "a calculated one from the Open Quantum Materials Database"}, "values": {"filled_shells": {"Eu 5d": {"electrons_per_atom": 1.4, "centre_eV": -3.88, "lower_mark_eV": -9.0, "upper_mark_eV": -1.3}, "Eu 4f": {"electrons_per_atom": 6.9, "centre_eV": -0.42, "lower_mark_eV": -0.6, "upper_mark_eV": -0.3}, "Sb 5s": {"electrons_per_atom": 1.6, "centre_eV": -9.47, "lower_mark_eV": -9.6, "upper_mark_eV": -8.9}, "Sb 5p": {"electrons_per_atom": 4.4, "centre_eV": -2.59, "lower_mark_eV": -3.5, "upper_mark_eV": -1.9}, "As 4s": {"electrons_per_atom": 1.6, "centre_eV": -10.66, "lower_mark_eV": -10.8, "upper_mark_eV": -10.4}, "As 4p": {"electrons_per_atom": 4.4, "centre_eV": -2.6, "lower_mark_eV": -3.4, "upper_mark_eV": -2.0}, "O 2p": {"electrons_per_atom": 4.9, "centre_eV": -4.89, "lower_mark_eV": -5.6, "upper_mark_eV": -4.0}}, "states_at_the_fermi_level_per_eV_per_atom": 0.075, "mean_states_per_eV_per_atom_in_ranges_from_the_fermi_level": {"−1.5 to 0 eV": 1.33, "−0.3 to 0 eV": 1.06, "0 to 0.3 eV": 0.077, "0 to 1.5 eV": 0.56}, "shares_at_the_fermi_level_percent": {"Eu 4f": 65, "Eu 5d": 13, "Sr 4d": 11, "O 2p": 3, "As 4p": 3, "Sb 5p": 1, "the rest": 3}, "states_at_the_fermi_level_per_eV_per_atom_of_its_element": {"Sr 4d": 0.03, "Eu 5d": 0.035, "Eu 4f": 0.17, "Sb 5s": 0.001, "Sb 5p": 0.004, "As 4s": 0.0, "As 4p": 0.015, "O 2p": 0.016}}, "ground_state": {"method": "r²SCAN+rVV10", "program": "our DFT code", "energy_above_hull_meV_per_atom": 3, "magnetic_order": "ferromagnetic", "kind_of_order_is_decided_in_this_method": false}, "notes_on_the_results": {"notes": ["Within 1.5 eV of the Fermi level the density of states, per eV and atom and averaged over about 0.1 eV, is highest (5.81) at −0.45 eV. It stays above half of that from −0.58 to −0.23 eV. Unaveraged, it is under 0.002, as in a gap or a very light band, from about −1.43 to −0.68 eV.", "The remaining notes are on the crystal's structure and ground state.", "The magnetic order is undecided, since the lowest states are too close to rank with confidence.", "r²SCAN puts europium's filled 4f states too high, which often closes a gap, and then makes its magnetic order unreliable. In that functional the crystal's electrons nearly fill whole bands, so the real one may well be a semiconductor.", "Spin–orbit coupling takes the ground state's density of states at the Fermi level from 0.07 to 0.47 per eV per atom.", "r²SCAN+rVV10 can choose the wrong magnetic order in a metal."]}, "run_times": {"this_property": ["Our DFT code, r²SCAN+rVV10 single point with density of states, 2 runs (7 atoms, 8×8×8 k-mesh, 14×14×14 k-mesh for the density of states, spin-polarised): 49 to 51 s each on 16 vCPUs (AMD EPYC).", "Of these, the runs added for the analysis of the shells (methods run: r²SCAN+rVV10) used 14 vCPU-minutes.", "Of these, the runs added for the analysis of the Fermi level (methods run: r²SCAN+rVV10) used 13 vCPU-minutes.", "A calculation may also rest on runs that weren't added for it."]}}